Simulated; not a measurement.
{"formula": "MoRuP", "space_group": "P-62m", "property": "magnetic ground state among collinear orders", "method": {"name": "r²SCAN", "program": "dft", "known_error": "On metals with no moment on V to Ni or in an f shell in our tests, it told rightly whether a magnet has a net moment or is an antiferromagnet in 4 of 7, gave moments to 7 of 18 that have no magnetic order, and made weak magnets' moments several times too large. Its competing phases and elements may have used any of our builds. Put on one zero, their energies agreed within 0.13 meV per atom in nine of ten, but about one magnetic run in fifty ended in another state."}, "notes": ["The moments are spins alone, and a site's is that within a sphere whose radius is about 0.4 of its atom's shortest bond."], "caution": "Some of these results are doubtful; see the notes after them.", "structure": {"cell": {"a": 6.055, "c": 3.839}, "sites": [["Mo", "3f", 0.4054, 0, 0], ["Ru", "3g", 0.7383, 0, 0.5], ["P", "1a", 0, 0, 0], ["P", "2d", "1/3", "2/3", 0.5]], "relaxed_in": "r²SCAN", "starting_structure": "a calculated one from the Materials Project"}, "values": {"magnetic_order": "ferrimagnetic", "kind_of_order_is_decided_in_this_method": false, "net_moment_μB_per_formula_unit": 0.26, "magnetisation_T": 0.076, "site_moments_μB": {"Mo": [0.41, -0.33], "Ru": [0.05, 0.02]}, "spin_polarisation_at_fermi_level_percent": -22, "list_of_orders": [{"order": "parallel spins", "energy_meV_per_magnetic_atom": 0}, {"order": "the ground state's order (spins opposed in 2/3 of the Mo–Mo pairs at 3.18 Å, none at 3.86 Å and 2/3 at 4.24 Å)", "energy_meV_per_magnetic_atom": 1.8}, {"order": "spins opposed in 2/3 of the Mo–Mo pairs at 3.18 Å, none at 3.86 Å and none at 4.24 Å", "energy_meV_per_magnetic_atom": 5.0}, {"order": "spins opposed in 2/3 of the Mo–Mo pairs at 3.18 Å, all at 3.86 Å and 2/3 at 4.24 Å (0.2 μB on only 2/3 of the Mo)", "energy_meV_per_magnetic_atom": 11.5}]}, "ground_state": {"method": "r²SCAN", "program": "dft", "energy_above_hull_meV_per_atom": 43}, "notes_on_the_results": {"notes": ["By their coarse meshes of k-points, the list's energies can be several meV off.", "The polarisation is averaged over about 0.1 eV, and is negative since it favours the minority spin.", "The crystal lies 43 meV per atom above another structure of this formula, a measured one (COD 1532784) in space group Pnma.", "The magnetic order is undecided, since the lowest states are too close to rank with confidence. The values are for one of them. Spins are opposed in 2/3 of the Mo–Mo pairs at 3.19 Å and in none at 3.84 Å. DFT often gives a metal weak moments that the real one lacks, so this one's may not be real.", "This is the lowest state found from seven collinear starts. The list's distances and energies, per Mo, are from rougher runs with fewer k-points, on the structure relaxed from parallel spins. With the two compared states relaxed and with the full k-points, this state lies 0.5 meV per Mo below parallel spins. The list leaves out the state without moments, which lies at +11.6."]}}